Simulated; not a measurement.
{"formula": "NiRh5S8", "space_group": "F-43m", "property": "magnetic ground state among collinear orders", "method": {"name": "r²SCAN", "program": "dft", "known_error": "On metals of V to Ni other than oxides and halides in our tests, it told rightly whether a magnet has a net moment or is an antiferromagnet in 82 of 96, made strong magnets' net moments 14% too large on average, and gave moments to 13 of 22 that have no magnetic order. Its competing phases and elements may have used any of our builds. Put on one zero, their energies agreed within 0.13 meV per atom in nine of ten, but about one magnetic run in fifty ended in another state."}, "values": {"magnetic_order": "none", "kind_of_order_is_decided_in_this_method": true, "net_moment_μB_per_formula_unit": 0.0}, "structure": {"cell": {"a": 9.741}, "sites": [["Ni", "4a", 0, 0, 0], ["Rh", "4c", 0.25, 0.25, 0.25], ["Rh", "16e", 0.627, 0.627, 0.627], ["S", "16e", 0.3836, 0.3836, 0.3836], ["S", "16e", 0.8702, 0.8702, 0.8702]], "relaxed_in": "r²SCAN", "starting_structure": "a calculated one from the Alexandria database"}, "ground_state": {"method": "r²SCAN", "program": "dft", "energy_above_hull_meV_per_atom": 37}, "notes_on_the_results": {"notes": ["Weak moments appear on a coarse mesh of k-points, but not on the finest."]}}